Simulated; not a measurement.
{"formula": "ZnGa4", "space_group": "P-42_1c", "property": "orbital make-up of the electronic states", "method": {"name": "r²SCAN, with Löwdin's projections of the states", "program": "our DFT code", "known_error": "In our tests on 61 crystals, our DFT code and VASP agreed within 0.05 eV on a centre and 1 point on a share nine times in ten, but another choice of orbitals often changes a share by 10 to 60% of itself, and typically moves a centre by 0.1 eV, or by 0.3 for an early metal's d and 0.7 for a metal's p."}, "notes": ["Our DFT code projects the states on free atoms' orbitals, made orthogonal by Löwdin's method, and our own script averages over energy, so counts and shares are approximate.", "A shell's centre is the mean energy of the middle 80% of its filled states, over all its element's atoms, and its marks are the means around their 10% and 90% points. Its count includes its share of the bonds, so a formally empty shell has one too.", "In our tests against measurement (in arXiv:1505.05245 and arXiv:2007.11150), r²SCAN put the d states of Zn and Cd 1.6 to 3.2 eV too high.", "Energies are from the Fermi level, and states are counted down to −17 eV. A shell may have gaps between its marks, so its centre is a mean and needn't be a level. Weight in a distant band can pull a mark far out, and the centre too.", "Densities of states are of both spins, and are converged to about 5%, except beside narrow peaks and in dips. Those at the Fermi level are averaged over about 0.1 eV, so beside a steep edge they take in its tail.", "The rest of the states lies in shells that aren't named, such as most elements' outer s, or in no orbital, as between the atoms. Most metals' empty p shells aren't projected on, so their neighbours' counts and shares take in part of that weight."], "caution": "The crystal's structure or ground state is in some doubt; see the notes after the results.", "values": {"filled_shells": {"Zn 3d": {"electrons_per_atom": 9.9, "centre_eV": -7.74, "lower_mark_eV": -8.0, "upper_mark_eV": -7.4}, "Ga 4s": {"electrons_per_atom": 1.3, "centre_eV": -5.64, "lower_mark_eV": -10.0, "upper_mark_eV": -1.3}, "Ga 4p": {"electrons_per_atom": 2.0, "centre_eV": -4.03, "lower_mark_eV": -9.0, "upper_mark_eV": -0.6}}, "states_at_the_fermi_level_per_eV_per_atom": 0.35, "mean_states_per_eV_per_atom_in_ranges_from_the_fermi_level": {"−1.5 to 0 eV": 0.36, "−0.3 to 0 eV": 0.38, "0 to 0.3 eV": 0.31, "0 to 1.5 eV": 0.34}, "shares_at_the_fermi_level_percent": {"Ga 4p": 70, "Ga 4s": 20, "Zn 3d": 1, "the rest": 8}, "states_at_the_fermi_level_per_eV_per_atom_of_its_element": {"Zn 3d": 0.016, "Ga 4s": 0.09, "Ga 4p": 0.31}}, "structure": {"cell": {"a": 5.276, "c": 6.415}, "sites": [["Zn", "2a", 0, 0, 0], ["Ga", "8e", 0.0519, 0.2613, 0.3476]], "relaxed_in": "r²SCAN", "starting_structure": "a calculated one from the Open Quantum Materials Database"}, "ground_state": {"method": "r²SCAN", "program": "our DFT code", "energy_above_hull_meV_per_atom": 135, "magnetic_order": "none"}, "notes_on_the_results": {"notes": ["Within 1.5 eV of the Fermi level the density of states, per eV and atom and averaged over about 0.1 eV, is highest (0.40) at −0.85 eV. Within 1.5 eV of the Fermi level it is lowest (0.30) at +0.20 eV.", "The remaining notes are on the crystal's structure and ground state.", "Another structure of this formula, one from Alexandria in space group P4/mcc, lies 19 meV per atom below the crystal."]}, "run_times": {"this_property": ["Our DFT code, r²SCAN single point with density of states (10 atoms, 294 k-points, 1,690-point k-mesh for the density of states): 58 s on 16 vCPUs (Intel Xeon)."]}}